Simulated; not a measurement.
{"title": "A matched pair for the selective deposition of TiO₂: Ti(NMe₂)₄, with no inhibitor, on Mo(110) and on SiO₂", "precursor": "Ti(NMe₂)₄ [tetrakis(dimethylamido)titanium]", "series": ["Selective deposition: Ti(NMe₂)₄ [tetrakis(dimethylamido)titanium], with no inhibitor, on two surfaces. The first is each member in turn, and the second is amorphous SiO₂ with 4.1 OH per nm²", "Selective deposition: each precursor, with no inhibitor, on two surfaces. The first is bare Mo(110), and the second is amorphous SiO₂ with 4.1 OH per nm²"], "method": "Plane-wave PAW DFT, on periodic slabs. Learned potentials quenched any glass and proposed the poses and paths, and r²SCAN+rVV10 refined the lowest, so it gives the structures, bond lengths and charges. The other functionals' energies are single points on those structures, with hybrids only where the slab has a gap. A lower pose or path may exist, and only a few sorts of first reaction were searched.", "known_errors": "Such calculations failed our test of whether they predict a measured selectivity. A kinetic rule, which we fixed beforehand, turned their energies into a call of growth on one surface, on the other, or with no selectivity. It was right for 22 of 50 published cases (44%), where always saying “no selectivity” is right for 25. Of the 25 selective cases it got 6 and had 3 backwards, and it called 9 of the other 25 selective. Where all the functionals agreed it was right for 19 of 38. On 24 further cases it got 11, as does that same guess. This tests the slabs, the energies and that rule together, and says nothing of any one energy's accuracy. The simpler comparisons of rates that are given here weren't tested themselves, and neither they nor the methods' agreement should be read as a forecast of whether or where a film grows. Each surface is one small, ideal patch, which is taken to stay as it is. A rate is that of the most reactive site that was found, however scarce, so a face with few such sites can seem as reactive as one with many. Steps, grain boundaries, dirt, later reactions, the precursor's decomposition in the gas and the growth of nuclei are left out, so a ratio of first steps' rates isn't a film's selectivity. This method's transition states missed our check against measurements: r²SCAN+rVV10 put 18 of 19, mostly of small molecules on silicon and metals, lower against the gas than experiments do, and was off by 0.38 eV on average (76% of their mean size, or 3.7 decades in a rate at 250 °C), and rev-vdW-DF2 by 0.30 eV (59%). A second check judged r²SCAN+rVV10's mean errors by pass marks that we fixed beforehand. Its measurements are mostly of small molecules, and its desorptions mostly of weakly bound ones, near 200 K. The 55 free-energy barriers to desorption from metals were 22% off, mostly too high, which passes, but is no better than guessing one value for all (rev-vdW-DF2 was 30% off, mostly too low, and misses). Without Au and Ag r²SCAN+rVV10's error is 32%, which would miss. The 31 on bare oxides and graphite were 18% off, which passes (rev-vdW-DF2 was 29% off, and misses). The 20 prefactors of desorption were 1.5 decades off, mostly too high, which only just passes, but is no better than guessing one value for all. The 16 free-energy barriers to a first reaction on metals were 26% off, mostly too low, which misses (rev-vdW-DF2 was 26% off, mostly too low, and misses). The 14 free-energy barriers to a layer's decomposition on metals were 51% off, mostly too high, which misses, and is no better than guessing one value for all (rev-vdW-DF2 was 50% off, and misses). The worst was four times too high, in a perfect layer that left its fragments no free site, and 3 more layers gave no value. The 10 chances that a precursor reacts at a collision were 4.2 decades off, too high in 8, which misses, and is no better than guessing one value for all (rev-vdW-DF2 was 4.0 decades off, too high in 8, and misses). About half of those references are our estimates from the dose that saturates a face, whereas the calculation is for its best site. The 12 chances that H₂ or CH₄ reacts at a collision with a metal were 1.6 decades off, too high in 12, which passes (rev-vdW-DF2 was 1.0 decades off, too high in 10, and passes). The 43 full layers' densities were 27% off, which misses. On metals the outcome was right for 42 of 43 molecules that react on heating, and 18 of 27 that leave whole, which misses. Another 5 of its slowest cases hadn't ended. No rate was checked for a precursor of Mo, Ru or Hf, on a native oxide, or for any precursor on a layer. The SiO₂ slab isn't in its lowest form. The values here count from the slab as it was prepared, unless they say otherwise.", "definitions": "Energies are electronic ones, in eV, with no zero-point term. A binding energy, a top and a reaction energy count from the surface and the molecule apart, and are negative where they lie lower. A reaction's top is its highest saddle, or what stands in for one, and its products may lie higher still. Its barrier is that top above the whole molecule's bound state, as it's given. No barrier was searched between that state and the gas or a path's start, so the desorption barrier is taken as the binding's size. A reaction's values are those of the site where its path was followed, and its product may lie lower at another. A table of the fastest reaction's rates takes each method's own fastest at each temperature. A star marks what is bound to the surface, and ·H a molecule or ligand that has taken up a hydrogen.", "rates": {"about": "Rates are by transition-state theory, from each named method's energies on r²SCAN+rVV10's structures, with a value for each temperature. The spread is the range of the methods' logarithms. rev-vdW-DF2 and optB88-vdW are close kin, so their agreement shows little. Gases are ideal, with their translation, rigid rotation, symmetry number and spin. Calculated vibrations are r²SCAN+rVV10's harmonic ones, of the whole molecule and of the surface's light atoms that it engages. A small imaginary one counts as real, and any under 50 cm⁻¹ is raised to that. Estimated vibrations come from a rule of ours, which turns a gas's rigid motions into soft vibrations and is fitted to calculated ones, so their prefactors are only typical ones. On 919 calculated states, most of them outside that fit, it misses the free energy's thermal part by 12% on average (about 13-fold in a rate at 280 °C), and by far more with bulky ligands, so it's shifted to match a like calculated state where there is one. Every site is taken to cover 0.2 nm², to match the calculated one, to ignore its neighbours and to trap each molecule that strikes it while it's empty. Desorption follows from that by detailed balance. “At once” marks a constant over kT/h, about 10¹³ s⁻¹, where this theory fails and no spread is given. A reaction's rate is how fast an unreacted site is converted for good, if that were its only reaction. A product can fall back until its by-product leaves, or until a further step uses it up, which is assumed to take a second. Only the time that a site spends unreacted is counted, so a rate can exceed that step's. An H atom that splits off an arriving molecule on a metal is assumed not to return. The rate includes the wait for a molecule, so it can't exceed the collisions, and methods that all reach that limit may still differ on the barrier. Tunnelling, other conformers and a weakly bound molecule's free gliding are left out, so the spread isn't the whole error. These are single steps on an ideal face, and not rates of growth.", "celsius": [150, 250, 350], "pressures_Pa": {"precursor": 10}}, "surfaces": {"Mo(110)": {"is": "bare Mo(110)", "work_function_eV": {"r²SCAN+rVV10": 4.74}}, "SiO₂": {"is": "amorphous SiO₂ with 4.1 OH per nm²", "note": "This is one patch of 1.5 nm² of one glass, whose sites differ from each other and from other patches'. It has strained small rings, and hollows about 5 Å deep.", "slab's_band_edges_from_the_vacuum_eV": {"r²SCAN+rVV10": {"highest_filled": -8.15, "lowest_empty": -1.93}, "HSE06-D3(BJ)": {"highest_filled": -9.09, "lowest_empty": -1.75}}}}, "precursor_on_the_clean_surfaces": {"Mo(110)": {"cell": "1.12 nm², 64 atoms before the gas, 3×3 k-points and 510 eV", "whole_molecule": {"held_by": "3 bonds between its Ti and the face's Mo and 3 bonds between its N and the face's Mo", "shortest_distances_Å": {"its Ti to the face's Mo": 2.85, "its N to the face's Mo": 2.23}, "its_most_stretched_bond": "Ti–N, by 11%", "bader_charge_of_the_bound_molecule_e": -0.58, "binding_energy_eV": {"r²SCAN+rVV10": -3.53, "rev-vdW-DF2": -3.1, "optB88-vdW": -3.11, "spread": "0.43 eV (12%)"}, "vibrations": "calculated", "desorption": {"log10_rate_constant_per_second": {"r²SCAN+rVV10": [-18.6, -10.5, -5.1], "rev-vdW-DF2": [-13.4, -6.4, -1.6], "optB88-vdW": [-13.6, -6.5, -1.7], "spread": [5.2, 4.1, 3.5]}}}, "fastest_reaction_by_r²SCAN+rVV10_at_250_C": {"equation": "Ti(NMe₂)₄ → C₈H₂₃N₄Ti* + H*, by C–H scission", "doubts": ["Some of these results are doubtful; see the notes after them."], "sort": "scission of one of its C–H bonds", "lengths_at_its_top_Å": {"C–H, parting": 1.51}, "bader_charge_of_the_gas's_atoms_at_its_end_e": -1.41, "barrier_eV": {"r²SCAN+rVV10": 0.44, "rev-vdW-DF2": 0.4, "optB88-vdW": 0.45, "spread": "0.05 eV (11%)"}, "top_eV": {"r²SCAN+rVV10": -3.09, "rev-vdW-DF2": -2.7, "optB88-vdW": -2.66, "spread": "0.43 eV (14%)"}, "vibrations": "calculated", "notes_on_the_results": {"doubts": ["Its reaction energy is that of a lower form of the product, to which no way was calculated."]}}, "other_reactions": [{"equation": "Ti(NMe₂)₄ → Ti(NMe₂)₃* + NMe₂*", "r²SCAN+rVV10": {"top_eV": -3.04}, "notes_on_the_results": {"doubts": ["At 250 °C its product mostly falls back."]}}]}, "SiO₂": {"cell": "1.45 nm², 101 atoms before the gas, 1×1 k-points and 540 eV", "whole_molecule": {"held_by": "2 hydrogen bonds between its N and the face's H", "shortest_distances_Å": {"its N to the face's H": 1.61}, "bader_charge_of_the_bound_molecule_e": 0.18, "binding_energy_eV": {"r²SCAN+rVV10": -1.29, "rev-vdW-DF2": -1.15, "optB88-vdW": -1.47, "HSE06-D3(BJ)": -1.28, "ωB97M-V": -1.2, "spread": "0.32 eV (25%)"}, "vibrations": "calculated", "desorption": {"log10_rate_constant_per_second": {"r²SCAN+rVV10": [5.9, 8.7, 10.6], "rev-vdW-DF2": [7.6, 10.0, 11.7], "optB88-vdW": [3.8, 7.0, 9.1], "HSE06-D3(BJ)": [6.0, 8.8, 10.6], "ωB97M-V": [7.1, 9.6, 11.3], "spread": [3.8, 3.0, 2.6]}}}, "fastest_reaction_by_r²SCAN+rVV10_at_250_C": {"equation": "O–H* + Ti(NMe₂)₄ → O–Ti(NMe₂)₃* + HNMe₂", "doubts": ["Some of these results are doubtful; see the notes after them."], "sort": "exchange of its NMe₂ with the face's O–H", "lengths_at_its_top_Å": {"O–H, parting": 1.6, "H–N, forming": 1.05, "Ti–O, forming": 2.54}, "barrier_eV": "Its top lies below the bound state that is given.", "top_eV": {"r²SCAN+rVV10": -1.36, "rev-vdW-DF2": -1.2, "optB88-vdW": -1.65, "HSE06-D3(BJ)": -1.33, "ωB97M-V": -1.34, "spread": "0.45 eV (33%)"}, "reaction_energy_with_the_by_product_in_the_gas_eV": {"r²SCAN+rVV10": -1.5, "rev-vdW-DF2": -1.35, "optB88-vdW": -1.66, "HSE06-D3(BJ)": -1.55, "ωB97M-V": -1.51, "spread": "0.31 eV (21%)"}, "desorption_barrier_of_the_by_product_eV": {"r²SCAN+rVV10": 0.34, "rev-vdW-DF2": 0.29, "optB88-vdW": 0.35, "HSE06-D3(BJ)": 0.24, "ωB97M-V": 0.24, "spread": "0.11 eV (32%)"}, "vibrations": "calculated and estimated", "notes_on_the_results": {"doubts": ["Its top has no imaginary vibration among the atoms that were moved, so it's very flat, or needs more of the face to move.", "One of its bonds parts where no saddle was located, so its saddle is that of another stage.", "Its saddle is very loose, or another motion's."]}}}}, "comparison": {"about": "These are calculated steps on ideal slabs, and no forecast of whether or where a film grows, even where the methods agree. A rule that we built on such steps called 22 of 50 published cases of selective deposition rightly (44%), where always saying “no selectivity” gets 25. What follows comes from the same states as the rates above. The precursor's uptake is how often an empty site gains it for at least a second. Where the bound molecule stays that long, every collision is assumed to count, less any that a calculated saddle before that state turns back. Otherwise it's the collisions times the chance of its likeliest reaction that leaves its central atom there. It has a range where a product can fall back or carry that atom off, or where the whole molecule, if it ignored its neighbours, would fill most sites but leaves within a second, as the further step that uses that state up takes a second or no time. Where r²SCAN+rVV10 has a by-product leave within that second, its calculated exit is the further step, and gives no range.", "log10_of_the_precursor's_uptake_on_Mo(110)_over_that_on_SiO₂": {"r²SCAN+rVV10": [0.0, 0.0, 0.6], "rev-vdW-DF2": [0.0, 0.4, 1.8], "optB88-vdW": [0.0, 0.0, 0.0], "spread": [0.0, 0.4, 1.8]}, "at_250_C": "By r²SCAN+rVV10, on Mo(110) the precursor binds by 3.5 eV and stays, and is assumed to be taken up at every collision, which is an upper limit, as any barrier on its way in is left out. On SiO₂ the precursor is taken up by reacting (O–H* + Ti(NMe₂)₄ → O–Ti(NMe₂)₃* + HNMe₂), at about 10^4 s⁻¹. On SiO₂ part of that reaction's way has no calculated top, so the rate may be too high. Its calculated uptake is within tenfold on the two by all 3 methods. It's over 1 s⁻¹ on both by all 3 methods."}, "run_times": {"about": "Measured hours of all the calculations that this pair draws on, most of which other records share. A card is a GPU.", "programs": ["dft", "dft", "PET-MAD-S 1.6.0", "simple-dftd3 1.7"], "r²SCAN+rVV10": {"core_hours": 573.76}, "rev-vdW-DF2": {"core_hours": 17.39}, "optB88-vdW": {"core_hours": 46.32}, "HSE06-D3(BJ)": {"core_hours": 1.98, "card_hours": 0.03}, "ωB97M-V": {"core_hours": 4.66, "card_hours": 0.06}, "searches, and other runs": {"core_hours": 123.47, "card_hours": 0.05}}}